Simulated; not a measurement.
{"formula": "Ca2CuF6", "space_group": "Cmce", "property": "orbital make-up of the electronic states", "method": {"name": "r²SCAN+U (U = 3 eV on Cu), with Löwdin's projections of the states", "program": "our DFT code", "known_error": "In our tests on eleven compounds of Cr to Ni, VASP's U, which acts on other orbitals than our DFT code's, gave the d states 1 to 9 points more of the valence edge, in one made the lowest empty state another band's, and moved the d states' centre up by up to 0.4 eV and the anion's p down by up to 0.6 in the five where those were compared, while another choice of orbitals often changes a share by 10 to 60% of itself."}, "notes": ["Our DFT code projects the states on free atoms' orbitals, made orthogonal by Löwdin's method, and our own script averages over energy, so counts and shares are approximate.", "A shell's centre is the mean energy of the middle 80% of its filled states, over all its element's atoms, and its marks are the means around their 10% and 90% points. Its count includes its share of the bonds, so a formally empty shell has one too.", "What a shell has below the lowest energy that is counted, as in the 2s bands of N, O and F, is left out, so its count can be short.", "Energies are from the valence-band top, and states are counted down to −12 eV. A shell may have gaps between its marks, so its centre is a mean and needn't be a level. Weight in a distant band can pull a mark far out, and the centre too.", "The U lowers the filled states of the shell that it acts on and raises the empty ones, so these figures depend on its size.", "The shares of the highest filled and the lowest empty state are means over any states that are degenerate with them. Those within 0.3 eV can differ, since a flatter band nearby can outweigh that state.", "The rest of the states lies in shells that aren't named, such as most elements' outer s, or in no orbital, as between the atoms. Most metals' empty p shells aren't projected on, so their neighbours' counts and shares take in part of that weight.", "The empty d shell of Ca is projected on for the shares, and not for the counts.", "The d shell of Ca is wide enough to take in part of the neighbours' states, so its weight in the filled states can be too high.", "The remaining notes are on the crystal's structure and ground state.", "In our tests on five chlorides and bromides, the gap in r²SCAN with a U was up to 1.5 eV too narrow. We have tested no fluoride, whose gap may be several eV too narrow.", "r²SCAN+U can choose the wrong magnetic order, or give one to a crystal that really has none."], "caution": "The crystal's structure or ground state is in some doubt; see the notes after the results.", "structure": {"cell": {"a": 15.818, "b": 5.405, "c": 5.399}, "sites": [["Ca", "8d", 0.3356, 0, 0], ["Cu", "4a", 0, 0, 0], ["F", "8e", 0.25, 0.2386, 0.25], ["F", "16g", 0.0835, 0.1779, 0.8211]], "relaxed_in": "r²SCAN+U (U = 3 eV on Cu)", "starting_structure": "a guess, made by putting other elements into another crystal's structure, and relaxing or resizing it with learned potentials"}, "values": {"filled_shells": {"Cu 3d": {"electrons_per_atom": 9.1, "centre_eV": -2.27, "lower_mark_eV": -4.5, "upper_mark_eV": -0.6}, "F 2p": {"electrons_per_atom": 5.8, "centre_eV": -2.08, "lower_mark_eV": -3.7, "upper_mark_eV": -0.9}}, "shares_within_0.3_eV_of_the_valence_band_top_percent": {"F 2p": 64, "Cu 3d": 33, "Ca 3d": 1, "the rest": 2}, "shares_within_0.3_eV_of_the_conduction_band_bottom_percent": {"Cu 3d": 76, "F 2p": 20, "Ca 3d": 1, "the rest": 3}, "shares_of_the_highest_filled_state_percent": {"F 2p": 69, "Cu 3d": 27, "Ca 3d": 1, "the rest": 2}, "shares_of_the_lowest_empty_state_percent": {"Cu 3d": 76, "F 2p": 19, "Ca 3d": 1, "the rest": 3}, "other_spins_edge_below_the_valence_band_top_eV": 0.19, "other_spins_edge_above_the_conduction_band_bottom_eV": 2.7, "top_and_bottom_have_opposite_spins": true}, "ground_state": {"method": "r²SCAN+U", "program": "our DFT code", "energy_above_hull_meV_per_atom": 4, "magnetic_order": "ferromagnetic", "kind_of_order_is_decided_in_this_method": false}, "notes_on_the_results": {"notes": ["The remaining notes are on the crystal's structure and ground state.", "The magnetic order is undecided, since the lowest states are too close to rank with confidence.", "The electrons with a U may settle in several states, and this is the lowest that a search found in this cell."]}, "run_times": {"this_property": ["Our DFT code, r²SCAN+U single point with density of states, 2 runs (18 atoms, 5×5×5 k-mesh, 11×11×11 k-mesh for the density of states, spin-polarised): 51 to 71 s each on 16 vCPUs (AMD EPYC).", "Of these, the runs added for the analysis of the shells (methods run: r²SCAN+U) used 14 vCPU-minutes.", "Of these, the runs added for the analysis of the band edges (methods run: r²SCAN+U) used 19 vCPU-minutes.", "A calculation may also rest on runs that weren't added for it."]}}